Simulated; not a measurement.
{"formula": "K3(SeO4)F", "space_group": "I4/mcm", "property": "electronic permittivity and Born charges", "method": {"name": "HSE06 perturbation theory, with the ions held, on the structure from r²SCAN", "program": "dft", "known_error": "In our tests of HSE06 on 19 crystals without moments, the electronic permittivity was typically 2% from the measured one, and at worst 35% too low."}, "notes": ["The indices and the reflectance, at normal incidence, hold well below the gap and above the vibrations, and the polarisability is by Clausius and Mossotti's relation. A single permittivity is a mean over directions, and the single index and the reflectance follow from the mean electronic permittivity. The principal indices are listed lowest first, and the birefringence is their spread.", "Tensors have x along a and y in the plane of a and b, and a Born tensor is that of the atom at its site's listed position, with a row for each direction of the field. An element's sites are numbered in the structure's order.", "The structure's stability wasn't tested in HSE06.", "The remaining notes are on the crystal's structure and ground state.", "The gap in r²SCAN is typically 20 to 30% too narrow, by our tests."], "values": {"electronic_permittivity": 2.27, "refractive_index": 1.51, "principal_refractive_indices": [1.505, 1.505, 1.515], "birefringence": 0.01, "reflectance_below_the_gap": 0.041, "electronic_polarisability_Å3_per_formula_unit": 10.8, "electronic_permittivity_tensor": [[2.26, 0, 0], [0, 2.26, 0], [0, 0, 2.3]], "born_charges_e": [{"site": "K1", "mean": 1.18, "tensor": [[1.24, 0, 0], [0, 1.24, 0], [0, 0, 1.06]]}, {"site": "K2", "mean": 1.21, "tensor": [[1.18, 0.07, 0], [0.07, 1.18, 0], [0, 0, 1.27]]}, {"site": "Se", "mean": 3.0, "tensor": [[2.96, 0, 0], [0, 2.96, 0], [0, 0, 3.09]]}, {"site": "O", "mean": -1.35, "tensor": [[-1.34, -0.27, -0.28], [-0.27, -1.34, -0.28], [-0.29, -0.29, -1.37]]}, {"site": "F", "mean": -1.21, "tensor": [[-1.22, 0.09, 0], [-0.09, -1.22, 0], [0, 0, -1.19]]}]}, "structure": {"cell": {"a": 7.282, "c": 11.429}, "sites": [["K", "4a", 0, 0, 0.25], ["K", "8h", 0.1875, 0.6875, 0], ["Se", "4b", 0, 0.5, 0.25], ["O", "16l", 0.1286, 0.6286, 0.3356], ["F", "4c", 0, 0, 0]], "relaxed_in": "r²SCAN", "starting_structure": "a calculated one from the Materials Project"}, "ground_state": {"method": "r²SCAN", "program": "dft", "energy_above_hull_meV_per_atom": 0, "magnetic_order": "none"}, "run_times": {"this_property": ["HSE06 single point (18 atoms, 2×2×2 k-mesh): 5 s on 16 vCPUs (AMD EPYC).", "HSE06 DFPT permittivity and Born charges with their ground state (18 atoms, 2×2×2 k-mesh, further k-points of its own for the field's response): 19 s on 16 vCPUs (AMD EPYC).", "Together these used 6.4 vCPU-minutes."]}}